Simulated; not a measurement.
{"formula": "AlTeI", "space_group": "C2/m", "property": "orbital make-up of the electronic states", "method": {"name": "r²SCAN+rVV10, with Löwdin's projections of the states", "program": "our DFT code", "known_error": "In our tests on 61 crystals, our DFT code and VASP agreed within 0.05 eV on a centre and 1 point on a share nine times in ten, but another choice of orbitals often changes a share by 10 to 60% of itself, and typically moves a centre by 0.1 eV, or by 0.3 for an early metal's d and 0.7 for a metal's p."}, "notes": ["Our DFT code projects the states on free atoms' orbitals, made orthogonal by Löwdin's method, and our own script averages over energy, so counts and shares are approximate.", "A shell's centre is the mean energy of the middle 80% of its filled states, over all its element's atoms, and its marks are the means around their 10% and 90% points. Its count includes its share of the bonds, so a formally empty shell has one too.", "Energies are from the valence-band top, and states are counted down to −17 eV. A shell may have gaps between its marks, so its centre is a mean and needn't be a level. Weight in a distant band can pull a mark far out, and the centre too.", "The shares of the highest filled and the lowest empty state are means over any states that are degenerate with them. Those within 0.3 eV can differ, since a flatter band nearby can outweigh that state.", "These states are calculated without spin–orbit coupling, which would split I 5p and Te 5p.", "The remaining notes are on the crystal's structure and ground state.", "The gap in r²SCAN+rVV10 is typically 20 to 30% too narrow, by our tests.", "With spin–orbit coupling a gap in r²SCAN+rVV10 is usually too narrow, so it needn't be nearer the real one than the gap without."], "caution": "Some of these results are doubtful; see the notes after them.", "values": {"filled_shells": {"Al 3p": {"electrons_per_atom": 1.8, "centre_eV": null, "lower_mark_eV": null, "upper_mark_eV": -1.4}, "Te 5s": {"electrons_per_atom": 1.7, "centre_eV": -10.5, "lower_mark_eV": -11.6, "upper_mark_eV": -5.4}, "Te 5p": {"electrons_per_atom": 4.3, "centre_eV": -2.17, "lower_mark_eV": -4.8, "upper_mark_eV": -0.7}, "I 5p": {"electrons_per_atom": 5.3, "centre_eV": -1.67, "lower_mark_eV": -3.7, "upper_mark_eV": -0.5}}, "shares_within_0.3_eV_of_the_valence_band_top_percent": {"I 5p": 69, "Te 5p": 29, "Al 3p": 1, "the rest": 1}, "shares_within_0.3_eV_of_the_conduction_band_bottom_percent": {"Al 3p": 26, "Te 5p": 18, "Te 5s": 6, "I 5p": 2, "the rest": 48}, "shares_of_the_highest_filled_state_percent": {"I 5p": 66, "Te 5p": 33, "the rest": 2}, "shares_of_the_lowest_empty_state_percent": {"Al 3p": 30, "Te 5p": 16, "Te 5s": 8, "the rest": 46}}, "structure": {"cell": {"a": 15.745, "b": 4.131, "c": 7.413, "beta": 116.35}, "sites": [["Al", "4i", 0.1798, 0, 0.0552], ["Te", "4i", 0.3686, 0, 0.1987], ["I", "4i", 0.1162, 0, 0.3092]], "relaxed_in": "r²SCAN+rVV10", "starting_structure": "a calculated one from the Open Quantum Materials Database"}, "ground_state": {"method": "r²SCAN+rVV10", "program": "our DFT code", "energy_above_hull_meV_per_atom": 0, "magnetic_order": "none"}, "repeats": [{"of": "the analysis of the shells", "report": ["Where the record gives no value, any figure that this repeat has for it isn't a value either.", "Our own script projected VASP's r²SCAN+rVV10 states of our DFT code's structure on free atoms' orbitals, made orthogonal by Löwdin's method, so counts and shares are approximate.", "Filled states per atom, of the shells that this analysis covers, with their centre, and in brackets their mean energies around the 10% and the 90% mark: Al 3p, 1.8 electrons at −4.78 eV (−11.59 to −1.41); Te 5s, 1.7 electrons at −10.49 eV (−11.59 to −5.35); Te 5p, 4.3 electrons at −2.17 eV (−4.84 to −0.74); I 5p, 5.3 electrons at −1.67 eV (−3.74 to −0.54).", "Energies are from the valence-band top, and states are counted down to −17 eV. A shell may have gaps between its marks, and a little weight in a distant band can pull either one far out."]}, {"of": "the analysis of the band edges", "report": ["Where the record gives no value, any figure that this repeat has for it isn't a value either.", "Our own script projected VASP's r²SCAN+rVV10 states of our DFT code's structure on free atoms' orbitals, made orthogonal by Löwdin's method, so counts and shares are approximate.", "States within 0.3 eV of the valence-band top: 69% I 5p, 29% Te 5p and 1% Al 3p. The highest filled state itself is 66% I 5p and 33% Te 5p.", "States within 0.3 eV of the conduction-band bottom: 26% Al 3p, 18% Te 5p, 7% Te 5s, 2% I 5p and 48% in other orbitals. The lowest empty state itself is 30% Al 3p, 16% Te 5p, 8% Te 5s and 45% in other orbitals.", "The analysis covers only Al 3p, Te 5s, Te 5p and I 5p, so any other shell counts among the other orbitals, however large its part."]}], "notes_on_the_results": {"notes": ["Part of Al 3p lies far down, among the s bands, which pull its lower mark down to −11.6 eV, and can pull its centre too, which comes out at −4.82 eV, so neither is given as a value.", "The rest of the states lies in shells that aren't named, such as most elements' outer s, or in no orbital, as between the atoms. At the conduction-band bottom it is so large that the named shells are a poor description.", "The remaining notes are on the crystal's structure and ground state.", "The crystal's relaxation moved far from the starting structure."]}, "run_times": {"this_property": ["Our DFT code, r²SCAN+rVV10 single point with density of states (6 atoms, 196 k-points, 1,764-point k-mesh for the density of states): 24 s on 16 vCPUs (AMD EPYC)."]}}